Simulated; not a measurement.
{"formula": "C13H15BrNO5Re", "space_group": "P-1", "property": "Bader charges", "method": {"name": "r²SCAN+rVV10, with Bader's analysis of the density", "program": "our DFT code", "known_error": "In our tests on over 100 crystals, our DFT code's and VASP's mean charges of an element differed by 0.01 e in the median, and by about 0.3 e at most, in perchlorates, where our DFT code's match a calculation with all the electrons."}, "notes": ["Sites are numbered by element in the order of the structure's list, and are given only where an element's atoms differ by 0.05 e or more.", "A Bader charge is not an oxidation state: in a salt it's usually smaller, and in an alloy it also counts how the atoms share the space.", "Our own script averages the atoms' charges, and gives any maximum of the density on a bond between two like atoms of a non-metal or metalloid to those atoms.", "The values leave out spin–orbit coupling.", "The remaining notes are on the crystal's structure and ground state.", "In a crystal of molecules, the gap in r²SCAN+rVV10 was typically 35 to 45% narrower than by G₀W₀ in our tests.", "With spin–orbit coupling a gap in r²SCAN+rVV10 is usually too narrow, so it needn't be nearer the real one than the gap without."], "structure": {"cell": {"a": 8.89, "b": 9.009, "c": 10.685, "alpha": 75.86, "beta": 67.23, "gamma": 75.43}, "sites": [["N", "2i", 0.1438, 0.0069, 0.1765], ["H", "2i", 0.0497, 0.8604, 0.8856], ["H", "2i", 0.0775, 0.3748, 0.0183], ["H", "2i", 0.2361, 0.7473, 0.717], ["H", "2i", 0.3382, 0.4884, 0.7802], ["H", "2i", 0.2691, 0.3483, 0.3677], ["H", "2i", 0.3047, 0.731, 0.5425], ["H", "2i", 0.3109, 0.6463, 0.3384], ["H", "2i", 0.3614, 0.3639, 0.0222], ["H", "2i", 0.3845, 0.4587, 0.6087], ["H", "2i", 0.4475, 0.357, 0.2147], ["H", "2i", 0.4277, 0.8763, 0.3121], ["H", "2i", 0.459, 0.8846, 0.65], ["H", "2i", 0.5019, 0.1145, 0.1228], ["H", "2i", 0.4709, 0.7894, 0.167], ["H", "2i", 0.4377, 0.1945, 0.5037], ["Re", "2i", 0.0292, 0.801, 0.2719], ["C", "2i", 0.0374, 0.3976, 0.6505], ["C", "2i", 0.1, 0.1161, 0.5647], ["C", "2i", 0.0701, 0.14, 0.1182], ["C", "2i", 0.1579, 0.1329, 0.7826], ["C", "2i", 0.1431, 0.2706, 0.0631], ["C", "2i", 0.3006, 0.2632, 0.0642], ["C", "2i", 0.2957, -0.0001, 0.1786], ["C", "2i", 0.3425, 0.705, 0.6322], ["C", "2i", 0.4, 0.5296, 0.6706], ["C", "2i", 0.3784, 0.1253, 0.1214], ["C", "2i", 0.3726, 0.8515, 0.2458], ["C", "2i", 0.4014, 0.3509, 0.3265], ["C", "2i", 0.4935, 0.7783, 0.6064], ["O", "2i", 0.0736, 0.5195, 0.6069], ["O", "2i", 0.1799, 0.0631, 0.4657], ["O", "2i", 0.2762, 0.087, 0.8124], ["O", "2i", 0.2504, 0.7566, 0.3264], ["O", "2i", 0.4246, 0.4888, 0.3568], ["Br", "2i", 0.2391, 0.6873, 0.0478]], "relaxed_in": "r²SCAN+rVV10", "starting_structure": "a measured one from the Crystallography Open Database"}, "values": {"mean_charges_e": {"N": -1.35, "H": 0.1, "Re": 1.53, "C": 0.38, "O": -1.2, "Br": -0.63}, "charges_of_unlike_sites_e": {"H1": 0.1, "H2": 0.08, "H3": 0.02, "H4": 0.02, "H5": 0.05, "H6": 0.04, "H7": 0.66, "H8": 0.1, "H9": 0.06, "H10": 0.03, "H11": 0.07, "H12": 0.03, "H13": 0.11, "H14": 0.07, "H15": 0.0, "C1": 0.87, "C2": 0.87, "C3": 0.51, "C4": 0.83, "C5": 0.0, "C6": -0.03, "C7": 0.53, "C8": 0.0, "C9": 0.44, "C10": -0.01, "C11": 0.49, "C12": 0.45, "C13": 0.02, "O1": -1.21, "O2": -1.21, "O3": -1.24, "O4": -1.2, "O5": -1.12}, "mean_basin_volumes_Å3": {"N": 12.3, "H": 6.2, "Re": 14.1, "C": 9.7, "O": 16.9, "Br": 39.8}}, "ground_state": {"method": "r²SCAN+rVV10", "program": "our DFT code", "energy_above_hull_meV_per_atom": 204, "magnetic_order": "none"}, "notes_on_the_results": {"notes": ["The remaining notes are on the crystal's structure and ground state.", "Its volume ends 7% smaller than in the measured structure from which it began. The calculation leaves out thermal and zero-point expansion."]}, "run_times": {"this_property": ["Our DFT code, r²SCAN+rVV10 single point with Bader charges (72 atoms, 60 k-points): 60 s on 16 vCPUs (AMD EPYC)."]}}